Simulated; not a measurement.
{"formula": "EuHfS3", "space_group": "Pnma", "property": "lattice thermal conductivity", "of": {"temperature_K": 300}, "method": {"name": "the phonons' Boltzmann equation with three-phonon, four-phonon and isotope scattering but none by spins, and wave-like tunnelling between branches, on forces from r²SCAN", "program": "The DFT code, phono3py 4.13 and FourPhonon 1.3, with our own scripts for the force constants", "known_error": "In our test of r²SCAN near 300 K on 44 crystals that are bonded in three dimensions, it lay typically 13% above single crystals' measured values and 50% above polycrystals', and one in ten was off by a factor of 2. None of those was a metal or a magnet, or held hydrogen."}, "notes": ["The crystal is taken as perfectly ordered, and any mixing of its elements on one kind of site, as in a solid solution, would usually lower the conductivity, and greatly if their masses differ widely.", "The conductivity is a mean over directions, for the perfect lattice as it is at 0 K, whether or not that survives to this temperature.", "The force constants were fitted to the forces in 70 randomly displaced supercells, without the long-range forces of Born charges, for which the crystal's gap in r²SCAN is too narrow.", "The forces are those of the antiferromagnetic state that was calculated, at 0 K. Heat that the spins carry is left out, and so is their scattering of phonons. That scattering would lower the lattice's part, above all where the spins are disordered. In our test at 300 K, MnF₂, MnO and MnTe, and NiO and Fe₂O₃ with a U, came out at 0.7 to 1.4 times their measured conductivities, but Cr₂O₃ at 3.4 times.", "The strongest bonds set the cubic forces' share, which says little of a loosely held atom.", "The carriers' medians are weighted by the heat that each mode carries, and that of the free path needn't be the product of the other two. These medians follow whichever modes still carry the heat, so more scattering can raise them.", "Branches are counted from the lowest at each wavevector.", "The phonons' mesh has 315 wavevectors, and a listed mode's share of the heat is that of all its equivalent wavevectors together. The modes nearest Γ also stand for the longer waves that the mesh misses, so their shares, and those of the lowest frequencies, depend on the mesh.", "Tunnelling between branches is in the conductivity, and is left out of the shares of the heat and of the medians.", "An element's sites are numbered in the order in which the structure lists them.", "The heat capacity and the diffusivity too are the vibrations' alone.", "Wavevectors q are in the reciprocal axes of the conventional cell.", "The values leave out spin–orbit coupling.", "The remaining notes are on the crystal's structure and ground state.", "r²SCAN can make the volume of a compound of divalent Eu 5% too small.", "r²SCAN puts europium's filled 4f states too high, so the real gap may be much wider than r²SCAN's.", "With spin–orbit coupling a gap in r²SCAN is usually too narrow, so it needn't be nearer the real one than the gap without.", "r²SCAN can choose the wrong magnetic order, or give one to a crystal that really has none."], "values": {"conductivity_W_per_m_K": 2.4, "conductivity_by_axis_W_per_m_K": {"a": 2.8, "b": 2.3, "c": 2.2}, "isotopically_pure_conductivity_W_per_m_K": 2.4, "conductivity_in_100_nm_grains_W_per_m_K": 1.8, "conductivity_by_axis_within_one_100_nm_grain_W_per_m_K": {"a": 2.0, "b": 1.7, "c": 1.7}, "frequency_below_which_heat_is_carried_in_100_nm_grains_cm-1": {"50%": 58, "90%": 134}, "percent_of_heat_by_the_lowest_three_branches_in_100_nm_grains": 40, "lattice_thermal_diffusivity_mm2_per_s": 1.4, "isochoric_heat_capacity_MJ_per_m3_K": 1.7, "heat_carriers": {"median_free_path_nm": 24, "median_speed_km_per_s": 2.1, "median_lifetime_ps": 13, "percent_of_heat_capacity_that_carries_half_the_heat": 1.0}, "frequency_below_which_heat_is_carried_cm-1": {"50%": 45, "90%": 121}, "percent_of_heat_by_frequency_cm-1": {"0 to 20": 10, "20 to 40": 34, "40 to 60": 20, "60 to 80": 8, "80 to 100": 11, "100 to 120": 7, "120 to 140": 4, "140 to 160": 1, "160 to 180": 1, "180 to 200": 0, "over 200": 5}, "percent_of_heat_by_branch": {"1": 19, "2": 15, "3": 18, "4": 9, "5": 2, "6": 1, "7 to 60": 36}, "modes_that_carry_the_most_heat": [{"branch": 3, "at": "q = (1/7, 0, 0)", "equivalent_wavevectors": 2, "frequency_cm-1": 33, "speed_km_per_s": 4.8, "lifetime_ps": 40, "percent_of_heat": 4.6}, {"branch": 4, "at": "q = (1/7, 1/5, 0)", "equivalent_wavevectors": 4, "frequency_cm-1": 45, "speed_km_per_s": 4.2, "lifetime_ps": 24, "percent_of_heat": 3.6}, {"branch": 3, "at": "q = (0, 0, 1/9)", "equivalent_wavevectors": 2, "frequency_cm-1": 22, "speed_km_per_s": 3.8, "lifetime_ps": 56, "percent_of_heat": 3.1}, {"branch": 4, "at": "q = (1/7, 1/5, 1/9)", "equivalent_wavevectors": 8, "frequency_cm-1": 49, "speed_km_per_s": 3.5, "lifetime_ps": 16, "percent_of_heat": 3.1}, {"branch": 3, "at": "q = (0, 1/5, 0)", "equivalent_wavevectors": 2, "frequency_cm-1": 33, "speed_km_per_s": 4.3, "lifetime_ps": 28, "percent_of_heat": 2.7}, {"branch": 3, "at": "q = (0, 1/5, 1/9)", "equivalent_wavevectors": 4, "frequency_cm-1": 38, "speed_km_per_s": 3.8, "lifetime_ps": 20, "percent_of_heat": 2.4}, {"branch": 1, "at": "q = (1/7, 0, 1/9)", "equivalent_wavevectors": 4, "frequency_cm-1": 19, "speed_km_per_s": 2.1, "lifetime_ps": 61, "percent_of_heat": 2.2}, {"branch": 1, "at": "q = (0, 1/5, 1/9)", "equivalent_wavevectors": 4, "frequency_cm-1": 22, "speed_km_per_s": 2.3, "lifetime_ps": 49, "percent_of_heat": 2.1}], "heat_capacity_weighted_anharmonic_linewidth_percent_of_frequency": 2.4, "cubic_forces_at_classical_thermal_displacements_percent_of_harmonic": 18, "four_phonon_percent_of_heat_carrying_phonons_scattering": 13, "tunnelling_percent_of_conductivity": 8}, "structure": {"cell": {"a": 7.09, "b": 9.639, "c": 6.607}, "sites": [["Eu", "4c", 0.0901, 0.25, 0.469], ["Hf", "4a", 0, 0, 0], ["S", "4c", 0.4768, 0.25, 0.6089], ["S", "8d", 0.1933, 0.5543, 0.6859]], "relaxed_in": "r²SCAN", "starting_structure": "a calculated one from the Materials Project"}, "ground_state": {"method": "r²SCAN", "program": "dft", "energy_above_hull_meV_per_atom": 0, "magnetic_order": "antiferromagnetic"}, "notes_on_the_results": {"notes": ["The conductivity would be 17% higher without four-phonon scattering, and unchanged in the relaxation-time approximation.", "Our own correction for the longest sound waves, which phono3py's mesh samples poorly, gives 13% of the conductivity.", "The grains' walls are taken to scatter every phonon. The conductivity in grains includes 0.19 W/(m K) of tunnelling, which was calculated again with the walls' scattering added to the modes' widths. The values by axis within one grain include tunnelling.", "Tunnelling isn't calculated again for the mean values without four-phonon scattering and with one isotope of each element, but is held at 0.19 W/(m K).", "By the fitted force constants, the lowest optical mode at Γ is 37 cm⁻¹, with 51% of its kinetic energy on Hf, 33% on Eu and 15% on S (14% on S2); and the lowest mode of the waves that double the cell, at q = (0, 1/2, 0), is 31 cm⁻¹, moving the atoms mostly along c, with 45% of its kinetic energy on Hf, 38% on Eu and 18% on S (14% on S2). Under 40 cm⁻¹ the fit can be off by tens of cm⁻¹, and can hide a weak instability. A mode can be low because its atoms are heavy, so these shares needn't show which atom is held most loosely.", "A separate calculation of its harmonic spectrum, by frozen waves, found no imaginary mode at its own wavevectors."]}, "run_times": {"this_property": ["Drawing of randomly displaced supercells: 1 s on 4 vCPUs (AMD EPYC).", "r²SCAN single point, 74 runs (spin-polarised): from 76 s (60 atoms, 18 k-points) to 9.3 min (100 atoms, 20 k-points) on 16 vCPUs, summing to 4.4 h.", "phono3py and FourPhonon, phonon Boltzmann transport with three-phonon scattering and randomly sampled four-phonon processes, after a fit of force constants to given forces (20 atoms, 315 three-phonon q-points): 5.1 min on 16 vCPUs (AMD EPYC).", "Together these used 71 vCPU-hours."]}}